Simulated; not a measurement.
{"formula": "AgTcH2F8", "space_group": "P-1", "property": "magnetic ground state among collinear orders", "method": {"name": "r²SCAN+rVV10", "program": "dft", "known_error": "On insulators without a U in our tests, it told rightly whether a magnet has a net moment or is an antiferromagnet in 124 of 135, missed measured ordered moments by 0.4 μB on average, and gave an order to 9 of 22 that really have none. Its competing phases and elements may have used any of our builds. Put on one zero, their energies agreed within 0.13 meV per atom in nine of ten, but about one magnetic run in fifty ended in another state."}, "notes": ["The moments are spins alone, and a site's is that within a sphere whose radius is about 0.4 of its atom's shortest bond. That holds only a third to three quarters of a 4d or 5d ion's spin.", "A label such as F1 counts that element's sites, in the structure's order.", "Without a U, the gap in r²SCAN+rVV10 of a compound with moments on an open d shell can be several times too narrow."], "caution": "Some of these results are doubtful; see the notes after them.", "values": {"magnetic_order": "ferromagnetic", "kind_of_order_is_decided_in_this_method": false, "net_moment_μB_per_formula_unit": 2.0, "magnetisation_T": 0.16, "site_moments_μB": {"Tc": 1.06, "F1": 0.04, "F2": 0.05, "F3": 0.06}, "list_of_orders": [{"order": "parallel spins", "energy_meV_per_magnetic_atom": 0}, {"order": "spins opposed in none of the Tc–Tc pairs at 4.63 Å, none at 4.74 Å and all at 7.14 Å", "energy_meV_per_magnetic_atom": 0.3}, {"order": "spins opposed in all of the Tc–Tc pairs at 4.63 Å, none at 4.74 Å and none at 7.14 Å", "energy_meV_per_magnetic_atom": 1.0}, {"order": "spins opposed in all of the Tc–Tc pairs at 4.63 Å, none at 4.74 Å and all at 7.14 Å", "energy_meV_per_magnetic_atom": 1.4}]}, "structure": {"cell": {"a": 4.628, "b": 4.744, "c": 7.135, "alpha": 93.92, "beta": 93.79, "gamma": 107.94}, "sites": [["Ag", "1a", 0, 0, 0], ["Tc", "1b", 0, 0, 0.5], ["H", "2i", 0.3119, 0.5515, 0.8337], ["F", "2i", 0.2161, 0.2173, 0.318], ["F", "2i", 0.2449, 0.76, 0.4989], ["F", "2i", 0.251, 0.2507, 0.7134], ["F", "2i", 0.3384, 0.7024, 0.9354]], "relaxed_in": "r²SCAN+rVV10", "starting_structure": "a calculated one from the Alexandria database"}, "ground_state": {"method": "r²SCAN+rVV10", "program": "dft", "energy_above_hull_meV_per_atom": 38}, "notes_on_the_results": {"notes": ["By their coarse meshes of k-points, the list's energies can be several meV off.", "The magnetic order is undecided, since the lowest states are too close to rank with confidence. One of them has opposed spins and no net moment, and the values are for another.", "This is the lowest state found from 14 collinear starts. The list's distances and energies, per Tc, are from rougher runs with fewer k-points, on the structure relaxed from parallel spins. With the full k-points, and relaxed only where that promised a gain, the best other state lies 0.3 meV per Tc higher. The gap depends on the order: in r²SCAN+rVV10 and on the same k-points, another state, with opposed spins and no net moment, has a gap that is 0.11 eV wider. In the rougher runs, an opposed order at +1.4 meV per Tc has a gap in r²SCAN+rVV10 that is 0.17 eV wider than parallel spins'. The list leaves out further states, from +1.8 up."]}}